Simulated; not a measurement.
{"series": "Core levels of the products of the adsorption of HI on the close-packed faces of bare metals", "what_changes": "the metal", "about": "These values are gathered from the members' own records, and the series may have further members that aren't given here. A pair of members is compared in the methods that have both. The methods disagree on it if two put it in opposite orders, each by more than any stated margin, and it's otherwise too close to tell if one is within that margin. Signs are counted likewise. A percentage is null where the mean size is within the margin. Agreement between methods doesn't show that they're right.", "quantities": [{"quantity": "I 3d5/2 binding energy from the Fermi level, in eV", "methods_and_checks": ["Plane-wave PAW DFT in VASP 6.6.1, as the difference of total energies with and without a core hole, corrected on a surface for the hole's periodic images. Each functional takes the same structure, which r²SCAN+rVV10 in our DFT code relaxed, mostly from a learned potential's proposal. Each element's binding energies are tied to one measured line, so the functionals' agreement on their size shows little, and it's their changes between members that test them. The runs have a frozen core, and on our test molecules r²SCAN's 2p shifts of Al, Si, P and S were on average 6 to 7% larger than all-electron PySCF's, by up to 0.6 eV, and some metals' were off by as large a share or more. A small shift whose initial- and final-state parts nearly cancel can be off by a larger one. A member with unlike atoms of an element gives the sort that its note names. Unless the quantity names an element, that atom can be of another element from one member to the next, as the one that binds comes first. Outside metals each face has its own zero, its vacuum level, so a change of binding energy between faces includes that of their potentials, and spectra wouldn't show it as it stands. Members can differ in their site and coverage, and their own records have the known errors."], "members": [{"member": "bare Co(0001)", "note": "3d5/2 of I, bonded to 3 Co of the surface; its sort is unchecked against measurements", "r²SCAN": 619.59, "RPBE": 619.66, "PBEsol": 619.63}, {"member": "bare Cu(111)", "note": "3d5/2 of I, bonded to 3 Cu of the surface; its sort is unchecked against measurements", "r²SCAN": 619.41, "RPBE": 619.49, "PBEsol": 619.45}, {"member": "bare Mo(110)", "note": "3d5/2 of I, bonded to 3 Mo of the surface; its sort is unchecked against measurements", "r²SCAN": 620.17, "RPBE": 620.22, "PBEsol": 620.2}, {"member": "bare Ru(0001)", "note": "3d5/2 of I, bonded to 3 Ru of the surface; its sort is unchecked against measurements", "r²SCAN": 619.92, "RPBE": 619.99, "PBEsol": 619.98}, {"member": "bare Rh(111)", "note": "3d5/2 of I, bonded to 3 Rh of the surface; its sort is unchecked against measurements", "r²SCAN": 619.72, "RPBE": 619.79, "PBEsol": 619.79}, {"member": "bare W(110)", "note": "3d5/2 of I, bonded to 3 W of the surface; its sort is unchecked against measurements", "r²SCAN": 620.29, "RPBE": 620.34, "PBEsol": 620.32}, {"member": "bare Ir(111)", "note": "3d5/2 of I, bonded to 3 Ir of the surface; its sort is unchecked against measurements", "r²SCAN": 619.92, "RPBE": 619.99, "PBEsol": 619.99}], "agreement": {"margin": 0.1, "all methods": {"on_each_member's_sign": {"agree": 7, "disagree": 0}, "on_each_pair's_order": {"agree": 20, "disagree": 0, "too_close_to_tell": 1}}, "RPBE against r²SCAN": {"on_each_member's_sign": {"agree": 7, "disagree": 0}, "on_each_pair's_order": {"agree": 20, "disagree": 0, "too_close_to_tell": 1}, "mean_difference": 0.0657, "mean_absolute_difference_as_percent_of_the_mean_size": 0.0, "mean_absolute_difference_in_changes_between_members_as_percent_of_their_mean_size": 3.3}, "PBEsol against r²SCAN": {"on_each_member's_sign": {"agree": 7, "disagree": 0}, "on_each_pair's_order": {"agree": 20, "disagree": 0, "too_close_to_tell": 1}, "mean_difference": 0.0486, "mean_absolute_difference_as_percent_of_the_mean_size": 0.0, "mean_absolute_difference_in_changes_between_members_as_percent_of_their_mean_size": 5.5}}}, {"quantity": "shift from free HI's I bonded to H, in eV", "methods_and_checks": ["Plane-wave PAW DFT in VASP 6.6.1, as the difference of total energies with and without a core hole, corrected on a surface for the hole's periodic images. Each functional takes the same structure, which r²SCAN+rVV10 in our DFT code relaxed, mostly from a learned potential's proposal. Each element's binding energies are tied to one measured line, so the functionals' agreement on their size shows little, and it's their changes between members that test them. The runs have a frozen core, and on our test molecules r²SCAN's 2p shifts of Al, Si, P and S were on average 6 to 7% larger than all-electron PySCF's, by up to 0.6 eV, and some metals' were off by as large a share or more. A small shift whose initial- and final-state parts nearly cancel can be off by a larger one. A member with unlike atoms of an element gives the sort that its note names. Unless the quantity names an element, that atom can be of another element from one member to the next, as the one that binds comes first. Outside metals each face has its own zero, its vacuum level, so a change of binding energy between faces includes that of their potentials, and spectra wouldn't show it as it stands. Members can differ in their site and coverage, and their own records have the known errors."], "members": [{"member": "bare Co(0001)", "note": "3d5/2 of I, bonded to 3 Co of the surface; counted from free HI's I bonded to H; its sort is unchecked against measurements", "r²SCAN": -2.96, "RPBE": -3.12, "PBEsol": -2.82}, {"member": "bare Cu(111)", "note": "3d5/2 of I, bonded to 3 Cu of the surface; counted from free HI's I bonded to H; its sort is unchecked against measurements", "r²SCAN": -3.3, "RPBE": -3.46, "PBEsol": -3.19}, {"member": "bare Mo(110)", "note": "3d5/2 of I, bonded to 3 Mo of the surface; counted from free HI's I bonded to H; its sort is unchecked against measurements", "r²SCAN": -2.75, "RPBE": -2.9, "PBEsol": -2.62}, {"member": "bare Ru(0001)", "note": "3d5/2 of I, bonded to 3 Ru of the surface; counted from free HI's I bonded to H; its sort is unchecked against measurements", "r²SCAN": -2.6, "RPBE": -2.7, "PBEsol": -2.4}, {"member": "bare Rh(111)", "note": "3d5/2 of I, bonded to 3 Rh of the surface; counted from free HI's I bonded to H; its sort is unchecked against measurements", "r²SCAN": -2.71, "RPBE": -2.81, "PBEsol": -2.49}, {"member": "bare W(110)", "note": "3d5/2 of I, bonded to 3 W of the surface; counted from free HI's I bonded to H; its sort is unchecked against measurements", "r²SCAN": -2.36, "RPBE": -2.54, "PBEsol": -2.32}, {"member": "bare Ir(111)", "note": "3d5/2 of I, bonded to 3 Ir of the surface; counted from free HI's I bonded to H; its sort is unchecked against measurements", "r²SCAN": -2.07, "RPBE": -2.22, "PBEsol": -1.92}], "agreement": {"margin": 0.1, "all methods": {"on_each_member's_sign": {"agree": 7, "disagree": 0}, "on_each_pair's_order": {"agree": 18, "disagree": 0, "too_close_to_tell": 3}}, "RPBE against r²SCAN": {"on_each_member's_sign": {"agree": 7, "disagree": 0}, "on_each_pair's_order": {"agree": 20, "disagree": 0, "too_close_to_tell": 1}, "mean_difference": -0.143, "mean_absolute_difference_as_percent_of_the_mean_size": 5.3, "mean_absolute_difference_in_changes_between_members_as_percent_of_their_mean_size": 7.3}, "PBEsol against r²SCAN": {"on_each_member's_sign": {"agree": 7, "disagree": 0}, "on_each_pair's_order": {"agree": 18, "disagree": 0, "too_close_to_tell": 3}, "mean_difference": 0.141, "mean_absolute_difference_as_percent_of_the_mean_size": 5.3, "mean_absolute_difference_in_changes_between_members_as_percent_of_their_mean_size": 14.7}}}, {"quantity": "shift from the substrate's own line, of a surface atom that the species has changed, in eV", "methods_and_checks": ["Plane-wave PAW DFT in VASP 6.6.1, as the difference of total energies with and without a core hole, corrected on a surface for the hole's periodic images. Each functional takes the same structure, which r²SCAN+rVV10 in our DFT code relaxed, mostly from a learned potential's proposal. Each element's binding energies are tied to one measured line, so the functionals' agreement on their size shows little, and it's their changes between members that test them. The runs have a frozen core, and on our test molecules r²SCAN's 2p shifts of Al, Si, P and S were on average 6 to 7% larger than all-electron PySCF's, by up to 0.6 eV, and some metals' were off by as large a share or more. A small shift whose initial- and final-state parts nearly cancel can be off by a larger one. A member with unlike atoms of an element gives the sort that its note names. Unless the quantity names an element, that atom can be of another element from one member to the next, as the one that binds comes first. Outside metals each face has its own zero, its vacuum level, so a change of binding energy between faces includes that of their potentials, and spectra wouldn't show it as it stands. Members can differ in their site and coverage, and their own records have the known errors."], "members": [{"member": "bare Co(0001)", "note": "2p3/2 of surface Co bonded to 9 Co, and to I of the species; its own record has a doubt; its sort is unchecked against measurements", "r²SCAN": -0.15, "RPBE": -0.19, "PBEsol": -0.2}, {"member": "bare Cu(111)", "note": "2p3/2 of surface Cu bonded to 9 Cu, and to I of the species; its sort is unchecked against measurements", "r²SCAN": -0.1, "RPBE": -0.11, "PBEsol": -0.11}, {"member": "bare Mo(110)", "note": "3d5/2 of surface Mo bonded to 10 Mo, and to I of the species; its sort is unchecked against measurements", "r²SCAN": -0.22, "RPBE": -0.23, "PBEsol": -0.23}, {"member": "bare Ru(0001)", "note": "3d5/2 of surface Ru bonded to 9 Ru, and to I of the species; its sort is unchecked against measurements", "r²SCAN": -0.3, "RPBE": -0.28, "PBEsol": -0.26}, {"member": "bare Rh(111)", "note": "3d5/2 of surface Rh bonded to 9 Rh, and to I of the species; its sort is unchecked against measurements", "r²SCAN": -0.34, "RPBE": -0.35, "PBEsol": -0.34}, {"member": "bare W(110)", "note": "4f7/2 of surface W bonded to 10 W, and to I of the species; its sort is unchecked against measurements", "r²SCAN": -0.23, "RPBE": -0.22, "PBEsol": -0.21}, {"member": "bare Ir(111)", "note": "4f7/2 of surface Ir bonded to 9 Ir, and to I of the species; its sort is unchecked against measurements", "r²SCAN": -0.37, "RPBE": -0.36, "PBEsol": -0.35}], "agreement": {"margin": 0.1, "all methods": {"on_each_member's_sign": {"agree": 6, "disagree": 0, "too_close_to_tell": 1}, "on_each_pair's_order": {"agree": 10, "disagree": 0, "too_close_to_tell": 11}}, "RPBE against r²SCAN": {"on_each_member's_sign": {"agree": 6, "disagree": 0, "too_close_to_tell": 1}, "on_each_pair's_order": {"agree": 11, "disagree": 0, "too_close_to_tell": 10}, "mean_difference": -0.00429, "mean_absolute_difference_as_percent_of_the_mean_size": 6.4, "mean_absolute_difference_in_changes_between_members_as_percent_of_their_mean_size": 18.9}, "PBEsol against r²SCAN": {"on_each_member's_sign": {"agree": 6, "disagree": 0, "too_close_to_tell": 1}, "on_each_pair's_order": {"agree": 10, "disagree": 0, "too_close_to_tell": 11}, "mean_difference": 0.00143, "mean_absolute_difference_as_percent_of_the_mean_size": 8.8, "mean_absolute_difference_in_changes_between_members_as_percent_of_their_mean_size": 28.3}}}]}